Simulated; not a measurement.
{"material": "amorphous SiO₂/largely crystalline HfO₂ with an oxide layer of 75% Al and 25% Te", "family": "dipole layers between amorphous silica and largely crystalline hafnia", "design": {"dopant": "Al", "codopant": "Te", "share": 25}, "added_cations_1e14_per_cm2": {"Al": 5.44, "Te": 1.81}, "method": "Learned potentials made this structure. NEP89 quenched the two films, and PET-MAD relaxed them, and then, with every mass set to 25 u, melted the middle of the stack at 5000 K, held it at 3200 K for 4.5 ps, cooled it to 1400 K in 9 ps and then to 100 K, and relaxed it. r²SCAN at 500 eV (PAW, Γ point, dipole correction) then relaxed it for up to 12 steps, towards 0.12 eV/Å. Atoms tagged 0 stayed where the potentials put them, and those tagged 2 moved as one body. The undoped stacks' and crystalline oxides' values were calculated beforehand in the DFT code, with the same PAW files. A threshold shift is the vacuum step of a blank, which is the same stack with a layer of HfO₂, less this stack's.", "check_against_measurements": "This method missed its check: for six elements, differences between mean shifts were 0.32 V off, where 0.25 was allowed and predicting no change gives 0.44. That supports a large change's direction, and not its size. The other quantities are unchecked. Measured with Al alone, in other stacks: +40 mV for each 10¹⁴/cm² (Suarez-Segovia et al., IEEE Electron Device Letters), and +0.12 V for 0.56 nm of its oxide (Zheng et al., IEEE Transactions on Electron Devices, 2022). No measured shift was compared for Te.", "limits": "There is no silicon channel, gate metal or fixed charge, and the layer was put at the interface by hand. The potentials have no explicit long-range electrostatics. PET-MAD's energies favour large dipoles more than r²SCAN's do, so it probably exaggerates differences between layers. The slab's free faces can set its gap. The melt's height is fixed by an assumed volume for each oxide, which the added thickness mostly repeats.", "note": "This is one small glass. Its step scatters from glass to glass by 0.6 to 1.2 V, depending on the layer, so only the mean of many is a prediction. A state's shares are as the DFT code divides it among the atoms, and another division would give other shares.", "zero_of_the_shifts": "The blank only adds HfO₂ to HfO₂, which should shift nothing, yet its vacuum step lies 0.26 ± 0.05 V from that of the stack with no layer, for an unknown cause. So the zero of these shifts is unsure by about that much, and those from the blank were mostly more negative than the measured ones. This layer's mean shift is negative from the blank and positive from the stack with no layer, so the calculation doesn't show which way it moves a threshold.", "threshold_shift_of_all_cells_V": {"mean": -0.056, "standard_error": 0.079, "cells": 127, "mean_from_the_stack_with_no_layer": 0.21}, "r2SCAN": {"vacuum_step_hafnia_less_silica_eV": -1.426, "slab_gap_eV": 3.887, "highest_filled_state_shares": {"O": 0.94, "Si": 0.0, "Hf": 0.05, "Al": 0.0, "Te": 0.0}, "lowest_empty_state_shares": {"O": 0.45, "Si": 0.02, "Hf": 0.1, "Al": 0.01, "Te": 0.42}, "threshold_shift_V": -0.501, "largest_force_left_eV_per_angstrom": 0.042, "dopants": {"Al": {"effective_coordination_number": 4.23, "oxygen_bond_angstrom": 1.802, "share_of_its_oxygens_on_Si": 0.21, "share_of_its_oxygens_on_Hf": 0.63}, "Te": {"effective_coordination_number": 3.36, "oxygen_bond_angstrom": 1.925, "share_of_its_oxygens_on_Si": 0.43, "share_of_its_oxygens_on_Hf": 0.43}}, "Si_O_Si_bridges": 43, "oxygens_on_one_Si": 10, "O_O_bonds": 0}, "structure_from_the_learned_potentials": {"cell_angstrom": [10.5, 10.5, 29.0], "elements": "O O O O Si O O Si Si Si O O Si O O O O Si Si O O O O O Si Si O Si O O O O O Si Si Si O Si Si Si Si O O O O O O Si O O O O O O O O O O Si Si Si O O Si O O Si O O O Si O O O O O Hf O O Hf O O O O Hf O O O O O O O Hf O Hf O Hf O O Hf O O Hf Hf Hf Hf O Hf Hf O O Hf O O Hf O O O O O O Hf Hf O Hf O O O O O Hf Hf Hf O O Hf O Hf O O Hf O O O O Al Al Al O O O Te Al O Al O O O O O Al O Te O O", "tags": "101101000001100010010001011001010111111110001101100101011110111010010001211112222122122111112211122211121112211212122121211121121212222212211222111111111111111111111", "positions_angstrom": [[3.749, 6.696, 12.51], [8.428, 9.501, 7.504], [1.202, 2.53, 9.726], [2.465, 6.62, 10.356], [6.46, 1.243, 6.027], [7.469, 6.256, 10.723], [7.334, 5.438, 5.744], [0.918, 10.482, 6.541], [5.293, 10.36, 8.272], [8.407, 6.592, 6.202], [3.147, 2.494, 6.11], [9.03, 4.994, 12.539], [7.19, 7.794, 11.118], [2.041, 4.934, 6.08], [6.105, 4.55, 7.994], [6.341, 0.931, 7.62], [5.043, 10.324, 9.913], [0.314, 2.493, 8.354], [7.405, 8.448, 8.199], [1.44, 9.944, 10.402], [0.814, 1.424, 7.264], [8.409, 8.034, 5.372], [5.873, 8.886, 7.811], [3.158, 4.315, 11.746], [0.693, 5.272, 6.948], [4.939, 9.65, 11.435], [5.619, 8.185, 11.316], [3.574, 0.929, 6.155], [9.287, 2.164, 8.747], [5.293, 2.753, 9.776], [3.861, 0.274, 7.631], [10.33, 0.259, 16.048], [2.281, 0.068, 5.643], [0.404, 9.362, 9.307], [3.78, 6.757, 14.124], [0.084, 4.986, 12.14], [5.96, 2.393, 12.308], [0.996, 6.499, 9.731], [8.959, 1.151, 9.978], [7.598, 5.002, 11.719], [1.941, 10.186, 11.92], [7.872, 6.982, 7.695], [10.147, 10.115, 5.593], [5.003, 0.852, 5.357], [8.021, 8.1, 12.456], [0.122, 7.853, 9.785], [0.218, 3.897, 7.613], [6.516, 2.475, 10.821], [5.586, 10.417, 12.705], [9.927, 5.966, 6.177], [1.153, 6.205, 8.176], [4.741, 5.372, 10.102], [7.592, 0.254, 5.367], [1.031, 9.692, 13.216], [3.555, 4.084, 8.121], [7.403, 1.172, 10.367], [1.028, 5.784, 13.152], [7.577, 3.698, 10.763], [0.819, 2.216, 11.269], [6.264, 4.364, 6.362], [3.58, 5.773, 11.179], [9.589, 10.242, 9.564], [0.193, 5.364, 10.571], [4.898, 4.13, 9.034], [9.831, 1.58, 11.307], [6.743, 2.852, 5.912], [3.355, 4.049, 6.495], [0.751, 3.462, 12.328], [0.94, 9.397, 7.745], [4.732, 4.597, 5.807], [8.635, 9.6, 5.894], [7.607, 8.602, 9.781], [4.564, 9.552, 21.827], [8.472, 3.987, 19.698], [3.762, 9.46, 18.061], [1.603, 4.116, 15.128], [9.643, 4.52, 18.137], [7.332, 0.805, 23.587], [2.034, 9.55, 21.621], [0.792, 2.552, 23.209], [7.332, 7.808, 23.599], [10.472, 5.986, 19.407], [7.332, 4.3, 23.593], [4.889, 4.306, 23.636], [5.528, 1.452, 13.966], [4.889, 7.8, 23.638], [4.568, 2.554, 21.822], [8.533, 0.883, 19.936], [2.408, 6.879, 15.051], [3.274, 2.474, 17.884], [9.666, 8.253, 14.708], [4.303, 5.163, 14.463], [6.037, 2.552, 23.216], [9.811, 9.551, 21.83], [4.599, 0.877, 17.78], [3.744, 2.166, 14.119], [7.082, 2.515, 19.49], [4.89, 0.804, 23.638], [7.283, 6.06, 21.638], [6.036, 9.552, 23.219], [0.257, 2.821, 18.387], [3.206, 7.766, 19.989], [7.251, 9.506, 19.59], [0.787, 6.052, 23.212], [1.931, 2.383, 19.431], [9.673, 7.712, 18.51], [1.136, 8.179, 18.567], [3.449, 7.802, 22.107], [6.032, 6.053, 23.219], [0.878, 0.485, 19.069], [5.149, 0.232, 15.915], [8.696, 7.804, 22.12], [1.949, 1.33, 12.021], [7.282, 9.554, 21.634], [4.526, 4.228, 18.174], [4.566, 6.054, 21.819], [10.144, 4.306, 23.64], [8.126, 2.09, 17.653], [2.086, 7.805, 23.585], [2.74, 4.305, 19.669], [9.812, 6.056, 21.826], [1.988, 6.219, 19.249], [2.287, 9.564, 19.495], [8.733, 9.528, 18.029], [3.452, 4.303, 22.104], [5.869, 8.203, 19.541], [3.285, 0.858, 19.926], [2.039, 2.555, 21.621], [8.632, 8.009, 20.082], [2.086, 4.299, 23.578], [2.802, 3.752, 13.581], [3.454, 0.802, 22.104], [8.7, 4.304, 22.119], [10.145, 0.804, 23.639], [9.815, 2.556, 21.826], [0.791, 9.55, 23.211], [3.83, 6.199, 18.129], [8.702, 0.803, 22.116], [2.085, 0.8, 23.575], [6.511, 3.132, 14.911], [9.651, 0.853, 18.003], [2.036, 6.059, 21.625], [10.143, 7.8, 23.643], [7.288, 2.558, 21.632], [7.176, 6.406, 14.944], [6.932, 6.492, 16.716], [6.156, 4.895, 14.469], [4.616, 7.825, 18.415], [5.774, 2.6, 17.531], [4.651, 7.99, 14.578], [6.076, 4.941, 16.83], [0.816, 5.832, 15.291], [5.639, 9.003, 15.589], [5.587, 3.917, 19.709], [7.183, 3.31, 16.557], [6.01, 0.618, 19.161], [6.429, 5.057, 12.784], [1.017, 5.605, 17.282], [7.216, 9.252, 14.928], [8.463, 6.508, 17.566], [7.919, 7.866, 14.164], [5.813, 7.868, 16.992], [9.909, 10.074, 14.32], [3.387, 9.529, 11.934], [8.703, 4.208, 16.454]]}, "structure_after_r2SCAN": {"cell_angstrom": [10.5, 10.5, 29.0], "elements": "O O O O Si O O Si Si Si O O Si O O O O Si Si O O O O O Si Si O Si O O O O O Si Si Si O Si Si Si Si O O O O O O Si O O O O O O O O O O Si Si Si O O Si O O Si O O O Si O O O O O Hf O O Hf O O O O Hf O O O O O O O Hf O Hf O Hf O O Hf O O Hf Hf Hf Hf O Hf Hf O O Hf O O Hf O O O O O O Hf Hf O Hf O O O O O Hf Hf Hf O O Hf O Hf O O Hf O O O O Al Al Al O O O Te Al O Al O O O O O Al O Te O O", "tags": "101101000001100010010001011001010111111110001101100101011110111010010001211112222122122111112211122211121112211212122121211121121212222212211222111111111111111111111", "positions_angstrom": [[3.817, 6.583, 12.482], [8.428, 9.501, 7.504], [1.223, 2.538, 9.706], [2.517, 6.542, 10.343], [6.46, 1.243, 6.027], [7.472, 6.164, 10.595], [7.334, 5.438, 5.744], [0.918, 10.482, 6.541], [5.293, 10.36, 8.272], [8.407, 6.592, 6.202], [3.147, 2.494, 6.11], [8.994, 4.901, 12.435], [7.237, 7.695, 11.034], [2.041, 4.934, 6.08], [6.105, 4.55, 7.994], [6.341, 0.931, 7.62], [5.108, 10.317, 9.906], [0.314, 2.493, 8.354], [7.405, 8.448, 8.199], [1.57, 10.07, 10.36], [0.814, 1.424, 7.264], [8.409, 8.034, 5.372], [5.873, 8.886, 7.811], [3.209, 4.212, 11.674], [0.693, 5.272, 6.948], [5.088, 9.592, 11.394], [5.66, 8.083, 11.233], [3.574, 0.929, 6.155], [9.287, 2.164, 8.747], [5.263, 2.699, 9.684], [3.861, 0.274, 7.631], [10.599, 0.117, 15.815], [2.281, 0.068, 5.643], [0.495, 9.404, 9.327], [3.982, 6.519, 14.077], [0.052, 5.005, 12.081], [5.792, 2.274, 12.178], [1.04, 6.504, 9.729], [8.986, 1.138, 9.976], [7.58, 4.919, 11.604], [2.093, 10.277, 11.875], [7.872, 6.982, 7.695], [10.147, 10.115, 5.593], [5.003, 0.852, 5.357], [8.153, 7.957, 12.314], [0.273, 7.911, 9.863], [0.218, 3.897, 7.613], [6.465, 2.386, 10.738], [5.91, 10.247, 12.621], [9.927, 5.966, 6.177], [1.153, 6.205, 8.176], [4.806, 5.348, 10.104], [7.592, 0.254, 5.367], [1.192, 9.74, 13.135], [3.555, 4.084, 8.121], [7.426, 1.108, 10.35], [0.875, 5.927, 13.086], [7.537, 3.597, 10.687], [0.834, 2.261, 11.247], [6.264, 4.364, 6.362], [3.621, 5.69, 11.158], [9.655, 10.239, 9.585], [0.179, 5.39, 10.52], [4.898, 4.13, 9.034], [9.873, 1.573, 11.307], [6.743, 2.852, 5.912], [3.355, 4.049, 6.495], [0.76, 3.519, 12.26], [0.94, 9.397, 7.745], [4.732, 4.597, 5.807], [8.635, 9.6, 5.894], [7.663, 8.589, 9.765], [4.871, 9.323, 21.506], [8.787, 3.766, 19.42], [4.088, 9.22, 17.769], [1.738, 3.97, 14.777], [9.974, 4.309, 17.875], [7.64, 0.577, 23.265], [2.342, 9.322, 21.3], [1.1, 2.324, 22.888], [7.639, 7.579, 23.277], [10.775, 5.81, 19.114], [7.639, 4.072, 23.272], [5.196, 4.077, 23.314], [5.751, 1.267, 13.882], [5.196, 7.572, 23.317], [4.875, 2.326, 21.501], [8.847, 0.656, 19.635], [2.603, 6.693, 14.964], [3.555, 2.263, 17.581], [9.939, 8.119, 14.495], [4.454, 4.912, 14.368], [6.344, 2.324, 22.894], [10.118, 9.323, 21.508], [4.88, 0.67, 17.552], [3.95, 1.88, 14.183], [7.379, 2.309, 19.197], [5.197, 0.576, 23.317], [7.59, 5.832, 21.316], [6.343, 9.323, 22.898], [0.532, 2.578, 18.153], [3.512, 7.532, 19.668], [7.532, 9.266, 19.28], [1.094, 5.824, 22.89], [2.234, 2.156, 19.127], [9.982, 7.523, 18.206], [1.457, 7.941, 18.208], [3.756, 7.574, 21.785], [6.339, 5.825, 22.898], [1.195, 0.252, 18.773], [5.46, -0.008, 15.719], [9.003, 7.576, 21.799], [2.04, 1.449, 12.034], [7.589, 9.325, 21.312], [4.809, 4.002, 17.857], [4.873, 5.826, 21.498], [10.452, 4.078, 23.319], [8.412, 1.875, 17.37], [2.393, 7.577, 23.264], [3.082, 4.069, 19.389], [10.119, 5.827, 21.504], [2.29, 5.967, 18.942], [2.588, 9.32, 19.165], [9.022, 9.31, 17.728], [3.759, 4.075, 21.782], [6.146, 7.976, 19.336], [3.604, 0.624, 19.586], [2.346, 2.326, 21.3], [8.935, 7.799, 19.768], [2.393, 4.071, 23.257], [3.01, 3.389, 13.422], [3.761, 0.574, 21.783], [9.007, 4.076, 21.797], [10.452, 0.575, 23.317], [10.122, 2.328, 21.505], [1.098, 9.322, 22.889], [4.166, 5.974, 17.827], [9.01, 0.575, 21.794], [2.392, 0.572, 23.253], [6.837, 2.916, 14.635], [9.946, 0.648, 17.768], [2.343, 5.83, 21.304], [10.45, 7.572, 23.321], [7.595, 2.33, 21.31], [7.491, 6.207, 14.729], [7.27, 6.277, 16.481], [6.346, 4.714, 14.376], [4.92, 7.591, 18.184], [6.059, 2.386, 17.208], [4.923, 7.709, 14.514], [6.385, 4.723, 16.465], [1.013, 5.681, 15.129], [5.946, 8.776, 15.422], [5.898, 3.715, 19.376], [7.524, 3.076, 16.271], [6.321, 0.417, 18.893], [6.414, 4.962, 12.672], [1.417, 5.187, 17.078], [7.53, 9.043, 14.797], [8.807, 6.257, 17.3], [8.216, 7.663, 14.001], [6.191, 7.654, 16.823], [10.03, 9.956, 14.151], [3.549, 9.648, 11.95], [9.044, 3.979, 16.183]]}, "run_times": ["melt and quench of 2 cells with the learned potential PET-MAD, 64 runs (165 atoms): 1,908 to 4,987 s each on 4 vCPUs (AMD EPYC, Intel Xeon).", "r²SCAN relaxation, 128 runs (165 atoms): 108 to 736 s each on 16 vCPUs (AMD EPYC, Intel Xeon).", "HSE06 single point, 4 runs (165 atoms): 373 to 729 s each on 16 vCPUs (AMD EPYC, Intel Xeon)."]}